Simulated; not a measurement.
{"material": "Au(111) on N-ended MoN(11−20) (δ-MoN structure)", "family": "metal films on conducting carbides and nitrides", "design": {"metal": "Au(111)", "substrate": "MoN(11-20):N"}, "interface": "Au(111) on N-ended MoN(11−20) (δ-MoN structure)", "metal_structure": "fcc", "model": "A clean film on a clean face, at 0 K. It is strained to a common cell with at least six of its atoms to a layer, and never to a smaller one or a multiple of that, even where the two lattices match, so it usually meets the face at many different sites. The work of adhesion is the work to part them, or twice the metal's surface energy if that is less. The contact angle follows from it by the Young–Dupré equation.", "method": "r²SCAN+rVV10 with PAW at 450 eV, in the DFT code. The learned potential PET-MAD searched for the face's reconstruction and the film's placing, and DFT relaxed the lowest that it found, with the ceramic's lower half held and the film's outer layers rigid. There is no dipole correction. Each material's crystal and surface energy, and an insulator's band edges, were calculated once beforehand, and aren't among this design's timed runs.", "check_against_measurements": {"summary": "The work of adhesion was compared with published wetting, mostly read at second hand (Samsonov 1980, Xiao 1996, Nicholas 1998, Frage 2002, and others). Nearly all is of liquid drops, whose works were divided by 0.78, the median ratio of the liquids' measured tensions to the calculated surface energies. Only six pairs on these crystals were scored, too few for a verdict. Changes between Ag, Cu, Co and Ni on TiN were 0.89 J/m² off, against 1.68 for predicting none. The one change of substrate was 2.7 J/m² off, against a single doubtful angle for Co on ZrN, so the least change is supported only for a change of metal. On TiN and TiC, Ag, Cu, Co and Sn came out 0.5 to 1.2 J/m² too high. Pairs that reacted in the laboratory or were disputed were left out, though some are allowed here, such as Co on TiC. The angle was not scored, and the height is unchecked. Those six are all on the rock salt structure. Two that were found later, Cu on Mo₂C and Ag on Ti₂SnC, were missed by 0.1 and 0.2 J/m². The second was calculated to wet fully, so its value is just twice silver's surface energy. The other structures are unchecked, as are films of Sb, Bi and compounds.", "properties": {"work of adhesion": {"bar": "missed, with an error in a change of 1.30 J/m² where at most 0.45 was allowed, on 4 independent changes where 8 were needed", "least_change_taken_as_resolved": "1.5 J/m²"}}}, "warnings": ["This face's ending names its highest atoms, or an ionic crystal's highest cation, which needn't make up its whole outer plane."], "work_of_adhesion_J_per_m2": 0.85, "work_to_part_J_per_m2": 0.85, "work_to_part_before_sides_relax_J_per_m2": 0.92, "work_to_part_by_PET_MAD_J_per_m2": 0.25, "given_back_as_sides_relax_J_per_m2": {"film": 0.03, "ceramic": 0.04}, "contact_angle_degrees": 108, "metal_surface_energy_J_per_m2": 1.22, "ceramic_surface_energy_mean_of_both_faces_J_per_m2": 2.89, "first_layer_above_highest_ceramic_atom_angstrom": 2.01, "first_layer_to_nearest_ceramic_atom": {"Au–Mo": {"least_angstrom": 3.31, "mean_angstrom": 3.72, "film_atoms": 8, "film_atoms_near_the_least": 4, "near_means_within_angstrom": 0.35}, "Au–N": {"least_angstrom": 2.11, "mean_angstrom": 3.06, "film_atoms": 8, "film_atoms_near_the_least": 2, "near_means_within_angstrom": 0.35}}, "in_the_top_angstrom_of_a_cell_of_the_bare_face": "2 N", "area_angstrom2": 55.8, "film_principal_strains": [-0.013, -0.0291], "angle_as_laid_between_film_shortest_in_plane_bond_and_face_shortest_repeat_degrees": 0.0, "k_mesh": [5, 3, 1], "crystals": ["MoN is indexed in P63mc, with a = 5.723 Å, c = 5.630 Å, as DFT relaxed it. It started from the Crystallography Open Database's entry 1532798, which PET-MAD relaxed first."], "structure_relaxed_by_PET_MAD": {"cell_angstrom": [[0.0, -5.63, 0.0], [9.913, 0.0, 0.0], [0.0, 0.0, 28.696]], "elements": ["Mo", "Mo", "N", "N", "N", "N", "Mo", "Mo", "Mo", "N", "N", "N", "Mo", "Mo", "N", "Mo", "Mo", "Mo", "N", "N", "N", "N", "Mo", "Mo", "N", "N", "N", "Mo", "Mo", "Mo", "Mo", "N", "Mo", "Mo", "N", "N", "N", "N", "Mo", "Mo", "N", "N", "Mo", "N", "Mo", "Mo", "Mo", "N", "Au", "Au", "Au", "Au", "Au", "Au", "Au", "Au", "Au", "Au", "Au", "Au", "Au", "Au", "Au", "Au", "Au", "Au", "Au", "Au", "Au", "Au", "Au", "Au", "Au", "Au", "Au", "Au", "Au", "Au", "Au", "Au"], "positions_angstrom": [[2.456, -2.878, 12.508], [7.477, -0.068, 12.504], [5.938, -1.352, 12.48], [3.984, -4.173, 12.478], [7.562, -4.269, 13.712], [2.407, -1.454, 13.721], [2.514, 0.003, 12.497], [7.407, -2.812, 12.492], [5.083, -2.797, 11.21], [3.288, -1.499, 11.146], [6.629, -4.315, 11.15], [0.933, -4.226, 12.403], [0.02, 0.019, 11.194], [9.905, -2.803, 11.2], [8.986, -1.416, 12.389], [4.834, -5.614, 11.208], [7.35, -2.817, 9.734], [2.571, -5.631, 9.733], [0.768, -1.378, 9.775], [9.15, -4.189, 9.774], [4.121, -4.177, 9.732], [5.797, -1.362, 9.733], [7.503, -5.621, 9.601], [2.41, -2.806, 9.601], [8.261, -1.539, 8.288], [1.652, -4.354, 8.288], [6.608, -4.176, 8.288], [0.136, -2.806, 8.288], [4.957, -0.02, 8.288], [4.957, -2.835, 8.288], [9.777, -5.621, 8.288], [3.305, -1.361, 8.288], [2.448, -2.816, 6.882], [7.464, -0.001, 6.88], [5.84, -1.372, 6.889], [4.072, -4.188, 6.888], [9.051, -4.133, 6.86], [0.861, -1.318, 6.861], [2.514, -5.617, 6.649], [7.398, -2.8, 6.65], [3.426, -1.473, 5.532], [1.543, -4.289, 5.5], [5.072, -2.859, 5.676], [6.487, -4.289, 5.532], [9.75, -0.094, 5.665], [0.164, -2.909, 5.664], [4.842, -0.044, 5.676], [8.369, -1.473, 5.5], [0.32, -5.695, 15.868], [7.765, -4.28, 15.87], [5.28, -5.698, 15.868], [2.799, -4.287, 15.682], [0.322, -8.516, 15.874], [7.761, -7.098, 15.656], [5.28, -8.508, 15.867], [2.813, -7.098, 15.86], [1.15, -7.133, 18.352], [8.578, -5.73, 18.305], [6.116, -7.133, 18.338], [3.623, -5.726, 18.314], [1.157, -4.319, 18.341], [8.579, -8.54, 18.316], [6.11, -4.318, 18.347], [3.622, -8.542, 18.307], [1.991, -8.562, 20.828], [-0.488, -7.155, 20.828], [6.948, -8.562, 20.828], [4.469, -7.155, 20.828], [1.991, -5.748, 20.828], [-0.488, -4.34, 20.828], [6.948, -5.748, 20.828], [4.469, -4.34, 20.828], [0.339, -5.748, 23.196], [7.774, -4.34, 23.196], [5.295, -5.748, 23.196], [2.817, -4.34, 23.196], [0.339, -8.562, 23.196], [7.774, -7.155, 23.196], [5.295, -8.562, 23.196], [2.817, -7.155, 23.196]]}, "structure_relaxed_by_DFT": {"cell_angstrom": [[0.0, -5.63, 0.0], [9.913, 0.0, 0.0], [0.0, 0.0, 28.696]], "elements": ["Mo", "Mo", "N", "N", "N", "N", "Mo", "Mo", "Mo", "N", "N", "N", "Mo", "Mo", "N", "Mo", "Mo", "Mo", "N", "N", "N", "N", "Mo", "Mo", "N", "N", "N", "Mo", "Mo", "Mo", "Mo", "N", "Mo", "Mo", "N", "N", "N", "N", "Mo", "Mo", "N", "N", "Mo", "N", "Mo", "Mo", "Mo", "N", "Au", "Au", "Au", "Au", "Au", "Au", "Au", "Au", "Au", "Au", "Au", "Au", "Au", "Au", "Au", "Au", "Au", "Au", "Au", "Au", "Au", "Au", "Au", "Au", "Au", "Au", "Au", "Au", "Au", "Au", "Au", "Au"], "positions_angstrom": [[2.449, -2.871, 12.48], [7.479, -0.06, 12.476], [5.936, -1.341, 12.481], [3.989, -4.15, 12.472], [7.58, -4.28, 13.705], [2.4, -1.461, 13.716], [2.553, 0.007, 12.52], [7.381, -2.808, 12.522], [5.111, -2.763, 11.201], [3.286, -1.511, 11.146], [6.634, -4.326, 11.151], [0.976, -4.244, 12.404], [0.054, 0.001, 11.202], [9.881, -2.818, 11.198], [8.951, -1.432, 12.39], [4.813, -5.579, 11.197], [7.326, -2.813, 9.771], [2.589, -5.627, 9.772], [0.768, -1.377, 9.773], [9.148, -4.194, 9.774], [4.141, -4.174, 9.732], [5.775, -1.361, 9.732], [7.503, -5.621, 9.601], [2.41, -2.806, 9.601], [8.261, -1.539, 8.288], [1.652, -4.354, 8.288], [6.608, -4.176, 8.288], [0.136, -2.806, 8.288], [4.957, -0.02, 8.288], [4.957, -2.835, 8.288], [9.777, -5.621, 8.288], [3.305, -1.361, 8.288], [2.448, -2.816, 6.882], [7.464, -0.001, 6.88], [5.84, -1.372, 6.889], [4.072, -4.188, 6.888], [9.051, -4.133, 6.86], [0.861, -1.318, 6.861], [2.514, -5.617, 6.649], [7.398, -2.8, 6.65], [3.426, -1.473, 5.532], [1.543, -4.289, 5.5], [5.072, -2.859, 5.676], [6.487, -4.289, 5.532], [9.75, -0.094, 5.665], [0.164, -2.909, 5.664], [4.842, -0.044, 5.676], [8.369, -1.473, 5.5], [0.231, -5.697, 15.771], [7.672, -4.29, 15.818], [5.188, -5.706, 15.748], [2.701, -4.293, 15.571], [0.231, -8.519, 15.774], [7.667, -7.108, 15.545], [5.19, -8.515, 15.741], [2.719, -7.104, 15.818], [1.089, -7.129, 18.226], [8.515, -5.727, 18.188], [6.057, -7.13, 18.181], [3.565, -5.72, 18.193], [1.101, -4.314, 18.194], [8.517, -8.535, 18.198], [6.047, -4.314, 18.212], [3.564, -8.54, 18.182], [1.971, -8.552, 20.627], [-0.508, -7.145, 20.627], [6.927, -8.552, 20.627], [4.449, -7.145, 20.627], [1.971, -5.738, 20.627], [-0.508, -4.33, 20.627], [6.927, -5.738, 20.627], [4.449, -4.33, 20.627], [0.318, -5.738, 22.995], [7.753, -4.33, 22.995], [5.275, -5.738, 22.995], [2.797, -4.33, 22.995], [0.318, -8.552, 22.995], [7.753, -7.145, 22.995], [5.275, -8.552, 22.995], [2.797, -7.145, 22.995]]}, "run_times": ["search of a film's placings with PET-MAD (80 atoms): 55 s on 16 vCPUs (AMD EPYC).", "r²SCAN+rVV10 relaxation of a slab, 5 runs (32 to 80 atoms): 58 to 279 s each on 16 vCPUs (AMD EPYC, Intel Xeon)."]}